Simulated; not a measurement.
{"formula": "MgCdO2", "space_group": "R-3m", "property": "point defect", "of": {"defect": "interstitial Cd"}, "method": {"name": "r²SCAN supercell at one k-point, searched from several starting structures in PBEsol, corrected for its size, and set against HSE06's band edges", "program": "VASP 6.6.1, with our DFT code for the band edges and the permittivity, and pydefect 0.10.1 for the correction"}, "notes": ["Charges from +2 to 0 were calculated, in a supercell of 72 atoms whose images lie 9.5 Å apart. There, at one mean-value k-point, away from Γ, VASP relaxed seven defect structures with PBEsol, and then, with r²SCAN, the best at each charge that the defect held. A relaxation stops, often at its first step in the second functional, once it is predicted to gain under 4 meV more in the first or 8 meV in the second, and that gain is counted. One that runs out of steps may have up to 50 meV left. The size correction (after Kumagai and Oba) uses a static permittivity of 13.5 to 14.9 by axis.", "Only its likeliest places were calculated, so a lower one may have been missed. Only the nearest neighbours are listed, so longer bonds may be left out. HSE06 often makes so wide a gap too narrow, by a few tenths of an eV or, in the widest, by over 2 eV, so levels may lie further from one edge or both than is given, and one just inside the true gap may be missed. The edges' error also passes into the formation energies of charged states, and of those with a shallow or localised carrier.", "The remaining notes are on the crystal's structure and ground state.", "The gap of an oxide of Zn, Cd, In or tetravalent Sn in r²SCAN is often half the real one."], "caution": "Some of these results are doubtful; see the notes after them.", "structure": {"cell": {"a": 3.139, "c": 15.717}, "sites": [["Mg", "3a", 0, 0, 0], ["Cd", "3b", 0, 0, 0.5], ["O", "6c", 0, 0, 0.2604]], "relaxed_in": "r²SCAN", "starting_structure": "a calculated one from the Open Quantum Materials Database"}, "values": {"host_band_gap_eV": 2.93, "stable_charges": [2, 0], "further_charges_may_be_stable": true, "transition_levels": [{"charges": "+2/0", "above_valence_band_eV": 2.81, "below_conduction_band_eV": 0.12}], "formation_energy_with_fermi_level_at_valence_band_top_eV": {"+2": 1.89, "0": 7.51}, "formation_energy_with_fermi_level_in_mid_gap_eV": 4.82, "growth_for_these_energies": {"favours_the_defect": "most", "chemical_potentials_from_elements_at_0_K_eV": {"Cd": 0.0}, "in_equilibrium_with": ["the phases into which the crystal would decompose, in its place", "elemental Cd"]}, "opposite_growth": {"chemical_potentials_from_elements_at_0_K_eV": {"Cd": -1.41}, "in_equilibrium_with": ["the phases into which the crystal would decompose, in its place", "O₂ gas at 1000 K and 1 bar", "solid CdO from the Materials Project"], "adds_to_formation_energy_eV": 1.41}}, "ground_state": {"method": "r²SCAN", "program": "our DFT code", "energy_above_hull_meV_per_atom": 59, "magnetic_order": "none"}, "notes_on_the_results": {"notes": ["Aligned by the mean electrostatic potential, HSE06's valence-band top lies 0.76 eV below r²SCAN's, and its conduction-band bottom 0.13 eV above r²SCAN's, whose gap is 2.04 eV with the supercell's settings. Unless it is said below, a deep level stays put while those edges move, so its depth changes by that edge's shift.", "The level (+2/0) takes more than one electron at once, but there the charge +1 lies 0.05 eV higher by a hydrogen-like estimate, so near that a negative U isn't shown.", "At a charge of +2, it has 4 O at 2.08 to 2.20 Å, 3 Cd at 2.50 Å and 1 Mg at 2.50 Å, and 3 Cd atoms have moved 0.6 to 0.7 Å away from it. At a charge of 0, it has 4 O at 2.11 to 2.31 Å, 1 Cd at 2.38 Å and 3 Mg at 2.54 Å, and one Cd atom has moved 1.0 Å away from it.", "These energies put the crystal 59 meV per atom above its competing phases of other formulas, so it is taken as level with them, which narrows the chemical potentials' range or fixes them.", "No run was made at a negative charge, since the search stops where PBEsol shows no level of the defect's own for more electrons, so such a state isn't ruled out.", "O₂ is taken as no richer than at 1000 K and 1 bar, and all else is at 0 K. No growth is in equilibrium with so unstable a crystal. Its own atoms' chemical potentials are on average 0.06 eV higher than those that are used, and one element's may be many times that, which would shift the formation energies, but not the levels."], "on_the_method": {"known_error": "This sort of defect wasn't checked systematically, but donors' levels deeper than 0.1 eV were 0.4 eV from measured ones on average, and anion vacancies' 0.6 eV; formation energies were 0.5 eV off for Schottky and Frenkel pairs, nearly all in halides, and a like calculation of neutral oxygen vacancies was 0.8 eV off."}}, "run_times": {"this_property": ["Our DFT code, r²SCAN single point (4 atoms, 256 k-points): 2 s on 4 vCPUs (Intel Xeon 6975P-C).", "Our DFT code, HSE06 single point with band energies (4 atoms, 256 k-points, bands at 2 k-points): 16 s on 16 vCPUs (AMD EPYC).", "Our DFT code, r²SCAN single point with band energies (4 atoms, 500 k-points, bands at 4 k-points): 9 s on 4 vCPUs (Intel Xeon Platinum 8124M).", "Our DFT code, r²SCAN DFPT Γ-point phonons, permittivity and Born charges with their ground state (4 atoms, 432 k-points, further k-points of its own for the field's response): 20 s on 4 vCPUs (Intel Xeon 6975P-C).", "pydefect, finite-size charge corrections, 7 runs: 2 to 4 s each on 4 vCPUs, summing to 16 s.", "Its runs, timed or not, include those on the perfect crystal, and any on an element, but not those behind its hull of competing phases."]}}